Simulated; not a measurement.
{"formula": "Ba2MnPuS5", "space_group": "Cmc2_1", "property": "Bader charges", "method": {"name": "r²SCAN+rVV10, with Bader's analysis of the density", "program": "our DFT code", "known_error": "In our tests on over 100 crystals, our DFT code's and VASP's mean charges of an element differed by 0.01 e in the median, and by about 0.3 e at most, in perchlorates, where our DFT code's match a calculation with all the electrons."}, "notes": ["Sites are numbered by element in the order of the structure's list, and are given only where an element's atoms differ by 0.05 e or more.", "A Bader charge is not an oxidation state: in a salt it's usually smaller, and in an alloy it also counts how the atoms share the space.", "Our own script averages the atoms' charges, and gives any maximum of the density on a bond between two like atoms of a non-metal or metalloid to those atoms.", "The values leave out spin–orbit coupling.", "The remaining notes are on the crystal's structure and ground state.", "A partly filled 5f shell has several states in r²SCAN, and a calculation can end in one that is up to 0.1 eV per atom above the lowest, with another gap and another ranking of the magnetic orders.", "r²SCAN puts the filled 5f levels of plutonium too high and the empty ones too low, so the real gap may be much wider than r²SCAN's.", "r²SCAN+rVV10 can choose the wrong magnetic order, or give one to a crystal that really has none."], "caution": "The crystal's structure or ground state is in some doubt; see the notes after the results.", "values": {"mean_charges_e": {"Ba": 1.48, "Mn": 1.18, "Pu": 1.93, "S": -1.22}, "charges_of_unlike_sites_e": {"S1": -1.16, "S2": -1.2, "S3": -1.21, "S4": -1.23, "S5": -1.28}, "mean_basin_volumes_Å3": {"Ba": 26.0, "Mn": 13.3, "Pu": 19.0, "S": 30.0}}, "structure": {"cell": {"a": 4.17, "b": 17.677, "c": 12.716}, "sites": [["Ba", "4a", 0, 0.1102, 0], ["Ba", "4a", 0, 0.1258, 0.3674], ["Mn", "4a", 0, 0.4456, 0.2468], ["Pu", "4a", 0, 0.2034, 0.6673], ["S", "4a", 0, 0.0503, 0.6534], ["S", "4a", 0, 0.291, 0.0292], ["S", "4a", 0, 0.3121, 0.3082], ["S", "4a", 0, 0.3509, 0.6811], ["S", "4a", 0, 0.4975, 0.9107]], "relaxed_in": "r²SCAN+rVV10", "starting_structure": "a calculated one from the Alexandria database"}, "ground_state": {"method": "r²SCAN+rVV10", "program": "our DFT code", "energy_above_hull_meV_per_atom": 12, "magnetic_order": "antiferromagnetic"}, "notes_on_the_results": {"notes": ["The remaining notes are on the crystal's structure and ground state.", "The ground state's moments on plutonium are the spins alone, without the orbital moments that spin–orbit coupling brings. The real moments on plutonium, and their order, may be quite different, or they may vanish.", "In its magnetic order, a distortion strains the crystal by up to 0.4% and shifts atoms by up to 0.03 Å, which is averaged out in the structure that is given.", "The ground state's band edges weren't searched for again with spin–orbit coupling, so its gap with that may be too wide."]}, "run_times": {"this_property": ["Our DFT code, r²SCAN+rVV10 single point with Bader charges (36 atoms, 96 k-points, spin-polarised): 33 min on 16 vCPUs (Intel Xeon)."]}}